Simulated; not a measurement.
{"formula": "ScMg5", "space_group": "Cmmm", "property": "plasma frequency and Fermi velocity", "method": {"name": "r²SCAN", "program": "The DFT code and BoltzTraP2 26.3.1", "known_error": "In our tests on 28 metals, its plasma frequencies missed the measured ones by 13% in the median and were mostly too high, most of all in the magnets Fe and FeSn, at 1.7 and 2.6 times the measured."}, "notes": ["BoltzTraP2 interpolated the bands from 678 irreducible k-points. The sums over the Fermi surface are at 300 K, without spin–orbit coupling. The plasma frequency is Drude's, unscreened. All electrons are taken to have one mean free path λ, which isn't calculated. Correlations that make electrons heavier are left out."], "structure": {"cell": {"a": 3.932, "b": 14.374, "c": 4.832}, "sites": [["Sc", "2a", 0, 0, 0], ["Mg", "2c", 0.5, 0, 0.5], ["Mg", "4i", 0, 0.3312, 0], ["Mg", "4j", 0, 0.1635, 0.5]], "relaxed_in": "r²SCAN", "starting_structure": "a calculated one from the Materials Project"}, "values": {"plasma_frequency_eV": 4.73, "rms_fermi_velocity_1e5_m_per_s": 6.09, "resistivity_times_mean_free_path_1e-16_ohm_m2": 14.7, "lowest_plasma_frequency_eV": 4.11, "highest_plasma_frequency_eV": 5.46, "resistivity_times_mean_free_path_along_best_axis_1e-16_ohm_m2": 12.2, "resistivity_times_mean_free_path_along_worst_axis_1e-16_ohm_m2": 17.3}, "ground_state": {"method": "r²SCAN", "program": "dft", "energy_above_hull_meV_per_atom": 8, "magnetic_order": "none"}, "notes_on_the_results": {"notes": ["The plasma frequency is 5.46 eV along a, 4.52 along c and 4.11 along b, with a root mean square of 4.73. On their own k-mesh, these sums have 0.53 states per eV and atom at the Fermi level.", "The resistivity times λ is 12.2 × 10⁻¹⁶ Ω m² along a, 15.5 along c and 17.3 along b, with a harmonic mean of 14.7.", "The remaining notes are on the crystal's structure and ground state.", "The crystal's relaxation began in space group Amm2 with 6 atoms in the primitive cell, and ended within 0.03 Å of the higher symmetry of space group Cmmm."]}, "run_times": {"this_property": ["r²SCAN single point with band energies (6 atoms, 320 k-points, bands at 116 k-points): 14 s on 4 vCPUs (Intel Xeon).", "r²SCAN single point with band energies, 4 runs (6 atoms, 320 k-points): from 5 s (bands at 268 k-points) to 14 s (bands at 320 k-points) on 16 vCPUs (Intel Xeon), summing to 40 s.", "BoltzTraP2, band interpolation and Boltzmann transport, 3 runs (6 atoms): from 5 s (5 bands, 116 irreducible k-points) to 8 s (6 bands, 678 irreducible k-points) on 4 vCPUs (AMD EPYC), summing to 21 s.", "Together these used 13 vCPU-minutes."]}}